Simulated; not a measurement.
{"film": "amorphous Ga–Zn oxide (Ga:Zn = 1:5)", "atoms_in_a_cell": {"Ga": 12, "Zn": 60, "O": 78}, "method": "Plane-wave PAW calculations in our DFT code, on periodic amorphous cells of about 72 metal atoms, which a learned potential quenched and r²SCAN relaxed. The other methods are single points there, and the nuclei are at rest. DD-PBE0 has 1/ε∞ of exact exchange, and HISS is a double range-separated hybrid. DD-RSH-CAM has Thomas and Fermi's range here, counting the d shells, which isn't fitted to ε(q) as the published method's is. In the gaps that share is 0.288 and that range 1.29 Å⁻¹, while for ε∞ DD-PBE0's share is 1.11 over r²SCAN's ε∞ of the cell. The structures are from the one k-point (¼, ¼, ¼), and the levels and masses from a 2×2×2 mesh that includes Γ. Permittivities are by perturbation theory, with the field on a shifted 2×2×2 mesh. The middle of the smooth cutoff is at 540 eV, or 510 in the hybrids and 570 in TASK, and the ageing's trials were at 330.", "film's_making": "The film is modelled by 7 cubic, periodic and stoichiometric cells of 150 atoms, with no surface and no hydrogen of their own. A learned potential cooled each from a melt, at 30 K/ps from 1,900 to 700 K, at no pressure. Most compositions were cooled more slowly, but those like this one then tend to crystallise. 1 more of this film's cells was dropped for beginning to crystallise. r²SCAN relaxed the cells to zero pressure, though a cube keeps a shear stress of about 1 GPa, and aged them: it put a vacancy (neutral, and +2) or a proton at each O, or a hydride beside each metal atom, relaxed, undid that and relaxed again, and kept any form that was over 0.04 eV lower with no O–O or metal–metal bond. A wider search can still find lower ones. A sputtered or ALD film isn't made so, and its structure may differ.", "definitions": "The gap is from the highest filled level to the lowest empty one. The former is a localised tail state, so it isn't a Tauc gap. An edge's zero is the electrostatic potential within 0.5 Å of the O nuclei, less the free atom's, as a mean. It depends on the PAW datasets, so only changes between films in one method mean anything. Those aren't band offsets, since the zero moves with O's neighbours, as a core level does. The mass is the mean of three at the conduction band's minimum, with no carriers. The ions' part is harmonic and at fixed strain, and one soft mode can raise it greatly, so a film's is its cells' median. A metal atom is bonded to each O within 2.65 Å for In, 2.4 for Ga and 2.5 for Zn. The number of atoms that a state is spread over is the inverse of the sum of their shares' squares. Bragg strength is the mean of the three largest |⟨exp(ik·r)⟩|², and crystal-like atoms are counted by Steinhardt's q₆, each for the more ordered of the cations and the anions. A cell that passed 0.35 or 25% was dropped.", "known_errors": "In one cell of InGaZnO₄, Γ alone gave gaps within 0.05 eV (1.1%) of this mesh's in r²SCAN, TASK, HSE06, PBE0, DD-RSH-CAM and G₀W₀, and finer meshes raised r²SCAN's ε∞ by 0.4%. G₀W₀'s gap there, at Γ, was 21% wider from HSE06 than from r²SCAN. Before any ageing, eight cells of InGaZnO₄ that were three times as large had mean gaps at Γ 11 ± 4% narrower in r²SCAN and 7 ± 2% in HSE06 than eight of this size (with standard errors). So the gap isn't converged in size, probably since a larger cell holds a deeper tail state. In r²SCAN those cells were 1.3 ± 0.8% denser, and their mean bonds 0.1 to 0.2% longer. For ten cells drawn at random across the films, r²SCAN in VASP (at 600 eV, with its own PAW datasets) gave gaps at Γ 1.2 to 2.7% narrower than our DFT code's, and pressures of 0.8 to 1.1 GPa, which our DFT code's stiffnesses turn into 0.8 to 1.2% more volume. With harder datasets, at 750 eV and Γ alone, one of them had −0.6 GPa.", "lab_check": "Against measured films, r²SCAN's densities of InGaZnO₄, In₂O₃ and Ga₂O₃ were 2.3% off and the peaks of six bond lengths 0.9% (root mean squares), within our bars of 5 and 2%. Ten measured gaps, of eight compositions from In:Ga:Zn 1:0:1 to Ga₂O₃, were compared with the nearest of ours. On average HSE06's were 21% too narrow, which misses our bar of 15%, r²SCAN's 56%, TASK's 25% and those of G₀W₀ on r²SCAN 6%, while HISS's were 8% too wide, DD-PBE0's 9% and DD-RSH-CAM's 34%. A measured gap is an extrapolated onset, which leaves out the tail states that set these. HSE06's changes with composition were off by 18% of the measured changes (0.14 eV), within our bar of 50%. With no bar set, for InGaZnO₄ and Ga₂O₃ the root of DD-PBE0's ε∞ was 3 to 5% under the refractive index at 620 to 980 nm, and that ε∞ with the ions' part was 1 and 10% over the static permittivity. The masses and edges weren't checked.", "cell": 2, "structure_in_r²SCAN": {"cube's_side_Å": 12.4306, "positions_Å": ["Ga 3.334 9.749 10.504", "Ga 7.887 12.419 11.104", "Ga 3.508 6.379 2.932", "Ga 3.952 11.290 1.000", "Ga 7.982 1.118 3.162", "Ga 7.640 7.504 0.718", "Ga 1.637 2.673 10.529", "Ga 3.267 1.464 8.698", "Ga 11.302 7.266 10.600", "Ga 12.248 12.373 3.667", "Ga 0.660 4.511 5.961", "Ga 6.455 0.098 5.985", "Zn 10.526 3.430 7.220", "Zn 10.114 11.988 1.323", "Zn 10.210 5.909 5.367", "Zn 1.758 0.102 6.115", "Zn 7.929 7.537 3.884", "Zn 7.956 10.734 8.280", "Zn 10.934 3.147 10.639", "Zn 5.876 1.661 0.809", "Zn 8.324 8.248 6.543", "Zn 4.538 3.758 10.814", "Zn 11.764 7.631 7.104", "Zn 3.061 9.704 7.383", "Zn 2.605 7.234 5.984", "Zn 0.459 9.658 11.718", "Zn 10.085 2.945 1.105", "Zn 11.344 11.075 7.360", "Zn 3.827 10.782 4.457", "Zn 6.363 4.977 8.726", "Zn 3.251 4.892 8.185", "Zn 5.551 3.592 3.485", "Zn 2.329 9.069 2.473", "Zn 6.592 5.493 6.115", "Zn 11.077 2.871 4.020", "Zn 0.102 1.554 8.177", "Zn 7.747 2.811 11.061", "Zn 4.770 0.691 3.223", "Zn 9.133 5.503 11.670", "Zn 9.534 0.937 8.620", "Zn 7.712 3.030 6.470", "Zn 1.835 12.311 11.094", "Zn 2.041 2.321 3.938", "Zn 8.380 10.129 2.761", "Zn 0.487 6.931 3.960", "Zn 0.378 1.546 0.936", "Zn 0.681 4.328 2.469", "Zn 7.957 7.844 9.971", "Zn 5.357 9.061 2.342", "Zn 0.080 4.944 8.919", "Zn 9.635 9.718 12.061", "Zn 3.937 4.712 5.479", "Zn 0.918 9.662 5.402", "Zn 11.696 9.401 2.209", "Zn 4.437 1.923 5.977", "Zn 6.323 1.850 8.836", "Zn 10.332 5.992 2.238", "Zn 9.394 5.736 8.359", "Zn 0.510 7.120 1.110", "Zn 5.651 8.227 8.476", "Zn 5.005 5.127 0.694", "Zn 1.819 5.745 11.135", "Zn 1.493 7.703 8.988", "Zn 5.202 8.169 5.339", "Zn 11.178 0.263 11.152", "Zn 8.599 4.119 3.921", "Zn 5.290 11.502 8.959", "Zn 6.242 9.877 11.600", "Zn 9.657 0.541 5.819", "Zn 10.507 9.743 4.831", "Zn 5.076 6.926 11.070", "Zn 3.172 2.376 0.938", "O 3.533 10.704 8.937", "O 5.542 10.374 0.865", "O 6.908 11.121 10.202", "O 2.293 5.206 6.409", "O 6.291 1.885 2.780", "O 7.311 8.445 2.277", "O 9.279 3.674 11.788", "O 1.669 5.997 2.497", "O 3.844 7.876 1.966", "O 9.077 6.008 3.762", "O 0.419 3.955 10.642", "O 3.160 10.812 2.577", "O 0.564 3.570 4.403", "O 1.603 1.109 9.460", "O 7.891 8.754 11.742", "O 4.784 0.870 9.443", "O 4.861 0.124 4.981", "O 11.870 0.144 1.884", "O 11.613 7.399 2.623", "O 4.233 0.678 1.414", "O 9.055 2.589 2.788", "O 12.016 10.504 3.927", "O 6.384 11.352 7.336", "O 6.330 6.392 0.081", "O 3.193 11.110 11.767", "O 12.020 6.960 8.928", "O 10.103 3.964 5.351", "O 11.218 1.936 12.313", "O 5.322 9.631 4.183", "O 1.830 8.742 10.560", "O 7.392 1.295 12.278", "O 10.552 4.317 8.970", "O 6.179 1.804 6.872", "O 10.937 0.963 4.489", "O 0.177 11.502 11.353", "O 0.085 0.032 7.068", "O 8.761 9.243 4.650", "O 6.926 7.262 5.550", "O 3.751 5.530 11.519", "O 0.126 3.478 7.412", "O 4.958 4.801 7.236", "O 11.186 4.186 2.248", "O 7.862 4.773 7.494", "O 7.637 8.831 8.292", "O 1.773 8.316 4.283", "O 0.868 9.055 1.149", "O 11.584 9.448 6.409", "O 4.005 6.538 4.734", "O 6.897 3.985 4.861", "O 3.173 3.234 9.507", "O 2.494 10.745 5.850", "O 4.377 8.270 7.099", "O 9.525 11.650 7.576", "O 4.774 3.176 0.227", "O 0.122 6.465 11.788", "O 9.495 11.727 11.719", "O 7.895 0.491 4.933", "O 1.976 5.824 9.197", "O 1.635 2.693 2.019", "O 9.248 2.004 7.037", "O 2.876 1.491 6.948", "O 9.991 9.965 1.558", "O 6.337 6.714 9.529", "O 12.191 6.164 5.629", "O 11.120 8.959 11.159", "O 4.637 4.972 2.526", "O 9.504 6.657 10.189", "O 4.935 8.802 10.508", "O 1.938 1.656 12.023", "O 1.465 0.532 4.235", "O 6.277 3.509 9.978", "O 9.197 6.551 0.789", "O 7.997 1.257 9.704", "O 11.122 1.438 9.552", "O 1.541 8.326 7.169", "O 9.804 7.027 6.909", "O 3.857 3.007 4.492", "O 8.419 12.019 2.301"], "greatest_shear_stress_from_being_held_cubic_GPa": 1.6}, "network_in_r²SCAN": {"percent_of_atoms_by_their_number_of_bonds": {"Ga": {"4": 100}, "Zn": {"3": 7, "4": 83, "5": 10}, "O": {"3": 29, "4": 69, "5": 1}}, "bonds'_quartiles_Å": {"Ga–O": [1.828, 1.852, 1.888], "Zn–O": [1.934, 1.973, 2.039]}, "percent_of_linked_polyhedra_that_share": {"a corner": 88, "an edge": 12, "a face": 0}, "radius_of_a_cell's_widest_void_to_the_nuclei_Å": 2.7, "Bragg_strength": 0.17, "percent_of_crystal-like_atoms": 3, "mean_Bader_charges_e": {"Ga": 1.92, "Zn": 1.29, "O": -1.29}}, "edge_states_in_HSE06": {"highest_filled": {"atoms_that_it_is_spread_over": 6, "percent_on": {"Ga": 0, "Zn": 17, "O": 83}}, "lowest_empty": {"atoms_that_it_is_spread_over": 138, "percent_on": {"Ga": 8, "Zn": 48, "O": 45}}}, "warnings_on_these_values": ["permittivities: soft_polar_mode"], "values": {"gap, in eV": {"r²SCAN": 1.29, "TASK": 2.31, "HSE06": 2.49, "HISS": 3.38, "DD-PBE0": 3.56, "DD-RSH-CAM": 4.37, "G₀W₀ on r²SCAN": 2.96}, "valence edge against a reference at the O atoms, in eV": {"r²SCAN": -9.95, "TASK": -10.45, "HSE06": -10.82, "HISS": -11.85, "DD-PBE0": -11.52, "DD-RSH-CAM": -12.39}, "conduction edge against a reference at the O atoms, in eV": {"r²SCAN": -8.66, "TASK": -8.15, "HSE06": -8.34, "HISS": -8.47, "DD-PBE0": -7.96, "DD-RSH-CAM": -8.01}, "electron's effective mass, in m₀": {"r²SCAN": 0.241, "TASK": 0.308, "HSE06": 0.282}, "optical permittivity ε∞": {"r²SCAN": 3.97, "DD-PBE0": 3.43}, "ions' part of the static permittivity": {"r²SCAN": 6.5}, "density, in g/cm³": {"r²SCAN": 5.19}, "mean Ga–O bond, in Å": {"r²SCAN": 1.857}, "mean Zn–O bond, in Å": {"r²SCAN": 1.993}, "mean number of bonds of Ga": {"r²SCAN": 4.0}, "mean number of bonds of Zn": {"r²SCAN": 4.03}, "mean number of bonds of O": {"r²SCAN": 3.72}}, "ageing_in_r²SCAN": {"trials": 306, "of_which_lowered_the_cell": 0, "lower_forms_taken": 0, "each_cell's_fall_in_energy_eV": [0.0], "like_trials_afterwards_at_random_sites": 24, "falls_of_over_0.04_eV_in_those": []}, "note_on_the_runs": "A run of the ageing, or of its test, holds dozens to hundreds of relaxations, of which only the longest gives the steps and atoms below. A figure in a warning there is one run's.", "run_times": ["anneals by molecular dynamics, and relaxations with a learned potential, and not DFT, 5 runs (150 atoms): 112 to 1,038 s each on one shared H100.", "r²SCAN relaxation of the atoms and the volume, in our DFT code (150 atoms): 44 s on 16 vCPUs (AMD EPYC).", "r²SCAN relaxations that age the cell, in our DFT code (151 atoms): 782 s on one H200.", "permittivities by perturbation theory, in r²SCAN and then DD-PBE0, in our DFT code (150 atoms): 119 s on one H200.", "single points in r²SCAN, TASK, HSE06, HISS, DD-PBE0, DD-RSH-CAM, with the search for lower states, in our DFT code (150 atoms): 136 s on one H200.", "G₀W₀ on r²SCAN, in our DFT code (150 atoms): 34 s on one H200.", "effective masses by perturbation theory, in r²SCAN, TASK and HSE06, in our DFT code (150 atoms): 31 s on one H200.", "r²SCAN relaxations that test the cell's ageing, in our DFT code (149 atoms): 67 s on one H200."]}